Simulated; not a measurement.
{"material": "ZrO2 with Sc on 12.5% of the cation sites and compensating vacancies on 3.12% of the O sites, as a (111) film at -2% biaxial strain", "wanted": "its permittivity, stiffness and piezoelectric constants", "series": ["ZrO2 with 2n Sc on cation sites and n anion vacancies, in a cell of 32 formula units, as a (111) film at -2% strain: the number n changes", "Fluorite oxides with 4 Sc on cation sites and 2 anion vacancies, in a cell of 32 formula units, as a (111) film at -2% strain: the host changes", "ZrO2 with 4 X on cation sites and 2 anion vacancies, in a cell of 32 formula units, as a (111) film at -2% strain: the element X changes", "ZrO2 with 4 Sc on cation sites and 2 anion vacancies, in a cell of 32 formula units, as a (111) film: the strain changes"], "method": "Plane-wave PAW DFT in our DFT code, at 0 K, in a neutral periodic cell of 32 formula units, Zr28Sc4O62, with a smooth cutoff centred at 570 eV (510 in HSE06). Structures were searched with the learned potential PET-MAD, and relaxed on the forces of r²SCAN+rVV10. The cations are in one fixed quasi-random arrangement. Vacancies and guest anions are on the lowest sites that a search of each stress-free phase found. The search for the tetragonal phase leans against forms in which Hf and Zr lose their eighth bond, so such a form can lie lower. The film is a bulk cell with no surfaces, whose plane is held at this strain from the same composition's stress-free polar phase (positive is tensile). It can stretch and shear out of that plane. The other phases are clamped to that plane, each in the lowest of the orientations that fit it best. One that wasn't found may last in an orientation that fits less well. Values in r²SCAN, PBEsol and LDA are each relaxed again in that functional, on its own lattice. Gaps are between the last filled and the first empty level on four k-points that include Γ, after a search for lower electronic states, and HSE06's are on the r²SCAN+rVV10 structures. Optical permittivities and Born charges are by perturbation theory, on k-points that our DFT code refines. The ions' harmonic response, the stiffness and the Berry phases are by finite differences on the k-point (¼, ¼, ¼).", "definitions": "Permittivities are relative and at fixed strain, stiffnesses are at fixed field, and piezoelectric constants are the proper ones. All are those of one domain, with no part from moving walls, hopping defects or a change of phase. Axes 1, 2 and 3 are x, y and z, which lie along or near each cell's a, b and c. In the polar phase a is the long axis, and c points along the polarisation as counted from the fluorite structure. The tetragonal phase has a cell like the fluorite's, and its fourfold axis is that of its largest shift, which is usually a. d33f is along the normal of the film, with the plane across it clamped. A mean is a third of the trace. Stiffnesses are the slopes of the stress in the strained state, and C13 is that of σ3. The effective polar frequency is that at which one vibration with all the Born charges' strength would give the ions' part of the permittivity. The shifts are means along axis 3, for a field or a strain along it, and linearity is tested only there. Coordinations are Hoppe's effective ones.", "known_errors": ["Mean errors of r²SCAN+rVV10 against measurements at room temperature, with marks that were set beforehand: monoclinic and polar fluorites' static permittivity, 17% on 4 values (mark 25%); bulk yttria-stabilised zirconia's static permittivity, 21% on 4 values (mark 20%) and 44% on 1 change with doping, which misses; doped tetragonal and cubic films' static permittivity, 41% on 6 values (mark 25%), which misses; yttria-stabilised zirconia's optical permittivity, 9% on 1 value (mark 10%).", "For HfO2 and its alloys alone, the sizes were off by these amounts: static permittivity −31 to +145% (8 values).", "For ZrO2 and its alloys alone, the sizes were off by these amounts: static permittivity −11 to +27% (6 values); optical permittivity +9% (1 value).", "Laboratories differ by up to about half on these permittivities. Stiffnesses, piezoelectric constants, strained films and uncompensated vacancies weren't checked against measurements.", "Against denser k-meshes, in one or two doped cells, the semilocal permittivities, stiffnesses and e33 moved by 0.2% at most, and the shears' e by under 2%, but the one k-point splits tetragonal HfO2's two equal principal values by up to 6%.", "In 16 polar cells VASP, along our DFT code's patterns of shifts, differed on average by 2.9% in the ions' part of ε33, 3.7% in e33 and 0.6% in C33.", "In 3 doped hafnias, the standard deviation between two or three quasi-random arrangements was 0 to 2% in the monoclinic phase's mean static permittivity, 1 to 5% in the polar one's, 18 to 39% in the tetragonal one's and 7 to 43% in e33.", "In 5 doped zirconias, the standard deviation between two or three quasi-random arrangements was 0 to 1% in the monoclinic phase's mean static permittivity, 1 to 10% in the polar one's, 2 to 7% in the tetragonal one's and 3 to 32% in e33."], "phases": {"polar orthorhombic (Pca2₁)": {"not_found": "It relaxed to a structure nearer to the tetragonal phase. It ended 0.18 Å rms from the pure tetragonal phase, with 0 atoms over 0.7 Å from its sites, and 12% of the way to the antipolar phase."}, "tetragonal (P4₂/nmc)": {"orientation": "It has its fourfold axis at about 55° to the film's normal.", "mean_static_permittivity": {"r²SCAN+rVV10": 33.3, "r²SCAN": 36.8, "PBEsol": 36.2, "LDA": 31.5}, "static_permittivity_normal_to_the_film": {"r²SCAN+rVV10": 36.1, "r²SCAN": 38.6, "PBEsol": 39.2, "LDA": 33.4}, "static_permittivity's_principal_values": {"r²SCAN+rVV10": [20.7, 38.6, 40.7], "r²SCAN": [20.3, 43.2, 46.9], "PBEsol": [22.1, 42.7, 43.9], "LDA": [23.0, 35.2, 36.4]}, "mean_optical_permittivity": {"r²SCAN+rVV10": 5.0, "r²SCAN": 4.95, "PBEsol": 5.44, "LDA": 5.48}, "gap_eV": {"r²SCAN+rVV10": 4.46, "r²SCAN": 4.51, "PBEsol": 3.92, "LDA": 3.84, "HSE06": 5.6}, "lattice_constants_A": {"r²SCAN+rVV10": [5.083, 5.068, 5.144], "r²SCAN": [5.098, 5.086, 5.179], "PBEsol": [5.072, 5.059, 5.134], "LDA": [5.026, 5.01, 5.057]}, "share_of_Hf_and_Zr_with_eight_bonds_of_those_that_vacancies_allow": {"r²SCAN+rVV10": 0.9, "r²SCAN": 0.81, "PBEsol": 0.9, "LDA": 1.0}, "what_explains_them_in_r²SCAN+rVV10": {"angles_deg": [87.2, 88.9, 89.3], "volume_per_cation_site_A3": 33.08, "density_g_per_cm3": 5.845, "by_element": {"Sc": {"coordination": 6.0, "bond_A": 2.128, "bader_charge_e": 2.12, "mean_born_charge_e": 3.95, "shift_against_O_pm_per_MV_per_cm": 0.58}, "Zr": {"coordination": 6.8, "bond_A": 2.152, "bader_charge_e": 2.69, "mean_born_charge_e": 5.38, "shift_against_O_pm_per_MV_per_cm": 0.64}, "O": {"coordination": 3.5, "bond_A": 2.15, "bader_charge_e": -1.35, "mean_born_charge_e": -2.68}}, "mean_stress_in_the_plane_GPa": -2.4, "anions'_mean_tetragonal_shift_along_a_b_c_A": [0.01, 0.0, 0.22], "vacancies'_and_guest_anions'_sites": [{"what": "anion vacancy", "bonded_sites": ["Sc", "Zr", "Zr", "Zr"], "nearest_dopant_A": 2.1, "nearest_vacancy_A": 5.8}, {"what": "anion vacancy", "bonded_sites": ["Sc", "Sc", "Zr", "Zr"], "nearest_dopant_A": 2.0, "nearest_vacancy_A": 5.8}], "effective_polar_frequency_per_cm": 255, "ions'_part_of_the_permittivity_33": {"linear": 16.5, "between fields of ±1 MV/cm": 16.5}}}, "monoclinic (P2₁/c)": {"not_found": "It relaxed to a structure nearer to the tetragonal phase. It ended 0.29 Å rms from the pure tetragonal phase, with 1 atom over 0.7 Å from its sites, and 18% of the way to the monoclinic phase."}}, "changes": {"from": "ZrO2 with Sc on 12.5% of the cation sites and compensating vacancies on 3.12% of the O sites, as a (111) film at 0% biaxial strain", "the tetragonal phase's static permittivity normal to the film, with its fourfold axis at about 55° to the film's normal": {"r²SCAN+rVV10": -1.5, "r²SCAN": -1.7, "PBEsol": 0.0, "LDA": -0.5, "methods_agree_on_the_sign": "too close to tell"}}, "r²SCAN+rVV10_structure_of_the_tetragonal_phase": {"cell_A": [[10.16, 0.206, 0.285], [-0.094, 10.132, 0.285], [-0.094, 0.206, 10.285]], "fractional_positions": {"Sc": "0.9816 0.9974 0.0025; 0.5001 0.2795 0.2733; 0.4888 0.4926 0.5170; 0.7593 0.7601 0.5146", "Zr": "0.0052 0.4901 0.9993; 0.2378 0.2324 0.9922; 0.2355 0.7494 0.0011; 0.4804 0.9920 0.9883; 0.4943 0.4913 0.0043; 0.7541 0.2548 0.9886; 0.7498 0.7508 0.0024; 0.0179 0.2535 0.2553; 0.0090 0.7505 0.2524; 0.2635 0.0175 0.2566; 0.2663 0.5100 0.2572; 0.4944 0.7642 0.2398; 0.7625 0.9799 0.2628; 0.7656 0.4869 0.2397; 0.0000 0.0027 0.4929; 0.9925 0.4984 0.4946; 0.2512 0.2526 0.5044; 0.2543 0.7511 0.4994; 0.5008 0.0035 0.5024; 0.7393 0.2591 0.5078; 0.0022 0.2500 0.7459; 0.0040 0.7475 0.7467; 0.2466 0.9937 0.7436; 0.2538 0.5039 0.7529; 0.5029 0.2539 0.7611; 0.5032 0.7468 0.7494; 0.7532 0.9956 0.7476; 0.7540 0.5089 0.7479", "O": "0.1201 0.1170 0.1432; 0.1328 0.3673 0.1013; 0.1260 0.6161 0.1493; 0.1018 0.8602 0.0939; 0.3824 0.1286 0.1051; 0.3843 0.3904 0.1560; 0.3798 0.6352 0.1046; 0.3572 0.8787 0.1373; 0.6302 0.3573 0.1162; 0.6302 0.6296 0.1672; 0.6154 0.8997 0.1131; 0.8224 0.0989 0.0979; 0.8828 0.3556 0.1359; 0.8732 0.6072 0.0952; 0.8604 0.8491 0.1510; 0.1363 0.1295 0.3960; 0.1300 0.3814 0.3520; 0.1284 0.6291 0.3993; 0.1331 0.8779 0.3442; 0.3815 0.1359 0.3586; 0.3751 0.3814 0.4041; 0.3927 0.6309 0.3611; 0.3827 0.8853 0.3894; 0.6365 0.1243 0.3806; 0.6273 0.4058 0.3718; 0.6336 0.8398 0.3631; 0.8970 0.1079 0.3364; 0.8813 0.3618 0.3888; 0.8655 0.6155 0.3532; 0.8855 0.8692 0.3958; 0.1221 0.1237 0.6433; 0.1174 0.3742 0.6010; 0.1299 0.6269 0.6466; 0.1313 0.8774 0.5960; 0.3758 0.1225 0.6041; 0.3676 0.3707 0.6530; 0.3750 0.6265 0.6113; 0.3791 0.8738 0.6400; 0.6225 0.1279 0.6498; 0.6173 0.3718 0.6178; 0.6276 0.6280 0.6320; 0.6314 0.8841 0.6094; 0.8727 0.1257 0.5915; 0.8649 0.3753 0.6384; 0.8841 0.6250 0.6067; 0.8799 0.8774 0.6441; 0.1103 0.1189 0.8928; 0.1280 0.3672 0.8505; 0.1263 0.6179 0.8956; 0.1255 0.8657 0.8459; 0.3623 0.1179 0.8509; 0.3785 0.3640 0.9063; 0.3806 0.6129 0.8564; 0.3704 0.8643 0.8879; 0.6074 0.1355 0.9158; 0.6258 0.3825 0.8596; 0.6239 0.6282 0.9022; 0.6181 0.8782 0.8571; 0.8585 0.1377 0.8429; 0.8799 0.3831 0.8866; 0.8686 0.6352 0.8520; 0.8673 0.8815 0.8956"}}, "run_times": ["one phase's search with PET-MAD, and its r²SCAN+rVV10 relaxations in our DFT code, 3 runs (94 atoms): 1,058 to 1,535 s each on 4 vCPUs (AMD EPYC).", "one phase's search with PET-MAD, and its r²SCAN+rVV10 relaxations in our DFT code, 3 runs (94 atoms): 1,934 to 2,224 s each on 8 vCPUs (AMD EPYC).", "one phase's r²SCAN+rVV10 relaxations in our DFT code as a clamped film, with starts and steps from PET-MAD, 3 runs (94 atoms): 245 to 482 s each on 8 vCPUs (AMD EPYC, Intel Xeon).", "r²SCAN+rVV10 relaxations and responses to fields and strains, for 1 phase, in our DFT code (94 atoms): 1,041 s on 16 vCPUs (Intel Xeon).", "the phases relaxed again in r²SCAN, in our DFT code, with steps from PET-MAD (94 atoms): 103 s on 8 vCPUs (Intel Xeon).", "r²SCAN relaxations and responses to fields and strains, for 1 phase, in our DFT code (94 atoms): 1,187 s on 16 vCPUs (Intel Xeon).", "the phases relaxed again in PBEsol, in our DFT code, with steps from PET-MAD (94 atoms): 75 s on 8 vCPUs (Intel Xeon).", "PBEsol relaxations and responses to fields and strains, for 1 phase, in our DFT code (94 atoms): 814 s on 16 vCPUs (Intel Xeon).", "the phases relaxed again in LDA, in our DFT code, with steps from PET-MAD (94 atoms): 143 s on 8 vCPUs (Intel Xeon).", "LDA relaxations and responses to fields and strains, for 1 phase, in our DFT code (94 atoms): 213 s on 16 vCPUs (AMD EPYC).", "HSE06 single points in our DFT code, with a search for lower electronic states (94 atoms): 12 s on one H100."]}